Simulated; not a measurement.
{"formula": "CsSmMnSe3", "space_group": "Cmcm", "property": "Bader charges", "method": {"name": "r²SCAN+rVV10, with Bader's analysis of the density", "program": "our DFT code", "known_error": "In our tests on ten compounds of lanthanides with 4f in the core, our DFT code's charge on the lanthanide was 0.03 to 0.08 e higher than VASP's, and no other element's differed by more."}, "notes": ["A Bader charge is not an oxidation state: in a salt it's usually smaller, and in an alloy it also counts how the atoms share the space.", "Our own script averages the atoms' charges, and gives any maximum of the density on a bond between two like atoms of a non-metal or metalloid to those atoms.", "The remaining notes are on the crystal's structure and ground state.", "Sm is calculated as trivalent, with its 4f electrons held in the core, so their moment and levels are left out. Its PAW file is pslibrary's, regenerated with an added f projector that was set by agreement with VASP.", "Sm's empty 4f level may really lie below the conduction band, and narrow the gap.", "Without a U, the gap in r²SCAN+rVV10 of a compound with moments on an open d shell can be several times too narrow.", "r²SCAN+rVV10 can choose the wrong magnetic order, or give one to a crystal that really has none."], "structure": {"cell": {"a": 4.231, "b": 15.733, "c": 11.189}, "sites": [["Cs", "4c", 0, 0.2606, 0.25], ["Sm", "4a", 0, 0, 0], ["Mn", "4c", 0, 0.5403, 0.25], ["Se", "4c", 0, 0.947, 0.25], ["Se", "8f", 0, 0.3786, 0.5593]], "relaxed_in": "r²SCAN+rVV10", "starting_structure": "a measured one from the Crystallography Open Database"}, "values": {"mean_charges_e": {"Cs": 0.81, "Sm": 1.86, "Mn": 1.03, "Se": -1.23}, "mean_basin_volumes_Å3": {"Cs": 38.2, "Sm": 18.4, "Mn": 14.5, "Se": 38.4}}, "ground_state": {"method": "r²SCAN+rVV10", "program": "our DFT code", "energy_above_hull_meV_per_atom": 0, "magnetic_order_without_4f_moments": "antiferromagnetic"}, "run_times": {"this_property": ["Our DFT code, r²SCAN+rVV10 single point with Bader charges (24 atoms, 60 k-points, spin-polarised): 57 s on 16 vCPUs (AMD EPYC)."]}}